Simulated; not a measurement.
{"formula": "RuCu4Zn5", "space_group": "Pmmm", "property": "magnetic ground state among collinear orders", "method": {"name": "r²SCAN", "program": "dft", "known_error": "On metals with no moment on V to Ni or in an f shell in our tests, it told rightly whether a magnet has a net moment or is an antiferromagnet in 4 of 7, gave moments to 7 of 18 that have no magnetic order, and made weak magnets' moments several times too large. Its competing phases and elements may have used any of our builds. Put on one zero, their energies agreed within 0.13 meV per atom in nine of ten, but about one magnetic run in fifty ended in another state."}, "notes": ["The moments are spins alone, and a site's is that within a sphere whose radius is about 0.4 of its atom's shortest bond.", "r²SCAN can give a metal moments that are too large, or that the real one lacks, and can choose the wrong order."], "caution": "Some of these results are doubtful; see the notes after them.", "values": {"magnetic_order": "antiferromagnetic", "kind_of_order_is_decided_in_this_method": true, "net_moment_μB_per_formula_unit": 0.0, "site_moments_μB": {"Ru": [0.72, -0.72]}, "list_of_orders": [{"order": "spins opposed in none of the Ru–Ru pairs at 2.97 Å and all at 14.35 Å", "energy_meV_per_magnetic_atom": -0.2}, {"order": "parallel spins", "energy_meV_per_magnetic_atom": 0}, {"order": "spins opposed in 1/4 of the Ru–Ru pairs at 2.97 Å and all at 14.35 Å (0.4 μB on Ru)", "energy_meV_per_magnetic_atom": 0.6}, {"order": "the ground state's order (spins opposed in half of the Ru–Ru pairs at 2.97 Å and all at 14.35 Å)", "energy_meV_per_magnetic_atom": 2.9}]}, "structure": {"cell": {"a": 2.817, "b": 3.154, "c": 14.233}, "sites": [["Ru", "1a", 0, 0, 0], ["Cu", "2q", 0, 0, 0.2042], ["Cu", "2q", 0, 0, 0.401], ["Zn", "1h", 0.5, 0.5, 0.5], ["Zn", "2t", 0.5, 0.5, 0.106], ["Zn", "2t", 0.5, 0.5, 0.3035]], "relaxed_in": "r²SCAN", "starting_structure": "a calculated one from the Alexandria database"}, "ground_state": {"method": "r²SCAN", "program": "dft", "energy_above_hull_meV_per_atom": 44}, "notes_on_the_results": {"notes": ["By their coarse meshes of k-points, the list's energies can be several meV off.", "The crystal's relaxation began in space group P4/mmm with 10 atoms in the primitive cell, and didn't keep that symmetry.", "Spins are parallel out to 2.82 Å, and opposed in all of the Ru–Ru pairs at 3.15 Å and in all at 4.23 Å. The spins form alternating (011) layers, 3.1 Å apart. In the usual tetragonal axes of the undistorted crystal, they are (101) layers.", "This is the lowest state found from 16 collinear starts. The list's distances and energies, per Ru, are from rougher runs with fewer k-points, on one structure from earlier in the search, far from the final one. With the two compared states relaxed and with the full k-points, this state lies 20 meV per Ru below parallel spins. The order that is lowest in the list ends 23 meV per Ru above this one.", "This order ends lower than in the list, after a relaxation that strains the crystal by up to 6.0%.", "The ground state leaves out spin–orbit coupling, which is strong on Ru, and can change or remove the moments, and with them the order and any gap."]}}